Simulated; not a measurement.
{"series": "Core levels of the products of the adsorption of SiH4 on the bare nonpolar faces of hexagonal semiconductors", "what_changes": "the compound", "about": "These values are gathered from the members' own records, and the series may have further members that aren't given here. A pair of members is compared in the methods that have both. The methods disagree on it if two put it in opposite orders, each by more than any stated margin, and it's otherwise too close to tell if one is within that margin. Signs are counted likewise. A percentage is null where the mean size is within the margin. Agreement between methods doesn't show that they're right.", "quantities": [{"quantity": "Si 2p3/2 binding energy from the clean face's vacuum level, in eV", "methods_and_checks": ["Plane-wave PAW DFT in VASP 6.6.1, as the difference of total energies with and without a core hole, corrected on a surface for the hole's periodic images. Each functional takes the same structure, which r²SCAN+rVV10 in our DFT code relaxed, mostly from a learned potential's proposal. Each element's binding energies are tied to one measured line, so the functionals' agreement on their size shows little, and it's their changes between members that test them. The runs have a frozen core, and on our test molecules r²SCAN's 2p shifts of Al, Si, P and S were on average 6 to 7% larger than all-electron PySCF's, by up to 0.6 eV, and some metals' were off by as large a share or more. A small shift whose initial- and final-state parts nearly cancel can be off by a larger one. A member with unlike atoms of an element gives the sort that its note names. Unless the quantity names an element, that atom can be of another element from one member to the next, as the one that binds comes first. Outside metals each face has its own zero, its vacuum level, so a change of binding energy between faces includes that of their potentials, and spectra wouldn't show it as it stands. Members can differ in their site and coverage, and their own records have the known errors."], "members": [{"member": "bare 4H-SiC(11-20)", "note": "2p3/2 of Si in SiH3, bonded to 3 H, and to C of the surface; its sort is unchecked against measurements", "r²SCAN": 106.5, "HSE06": 106.59, "PBEsol": 106.4}, {"member": "bare AlN(10-10)", "note": "2p3/2 of Si in SiH3, bonded to 3 H, and to N of the surface; its sort is unchecked against measurements", "r²SCAN": 106.3, "HSE06": 106.33, "PBEsol": 106.22}, {"member": "bare GaN(10-10)", "note": "2p3/2 of Si in SiH3, bonded to 3 H, and to N of the surface; its sort is unchecked against measurements", "r²SCAN": 106.17, "HSE06": 106.2, "PBEsol": 106.11}, {"member": "bare wurtzite ZnO(10-10)", "note": "2p3/2 of Si in SiH3, bonded to 3 H, and to O of the surface; its sort is unchecked against measurements", "r²SCAN": 106.7, "HSE06": 106.79, "PBEsol": 106.57}], "agreement": {"margin": 0.1, "all methods": {"on_each_member's_sign": {"agree": 4, "disagree": 0}, "on_each_pair's_order": {"agree": 6, "disagree": 0}}, "HSE06 against r²SCAN": {"on_each_member's_sign": {"agree": 4, "disagree": 0}, "on_each_pair's_order": {"agree": 6, "disagree": 0}, "mean_difference": 0.06, "mean_absolute_difference_as_percent_of_the_mean_size": 0.1, "mean_absolute_difference_in_changes_between_members_as_percent_of_their_mean_size": 13.4}, "PBEsol against r²SCAN": {"on_each_member's_sign": {"agree": 4, "disagree": 0}, "on_each_pair's_order": {"agree": 6, "disagree": 0}, "mean_difference": -0.0925, "mean_absolute_difference_as_percent_of_the_mean_size": 0.1, "mean_absolute_difference_in_changes_between_members_as_percent_of_their_mean_size": 12.8}}}, {"quantity": "shift from free SiH4's Si bonded to 4 H, in eV", "methods_and_checks": ["Plane-wave PAW DFT in VASP 6.6.1, as the difference of total energies with and without a core hole, corrected on a surface for the hole's periodic images. Each functional takes the same structure, which r²SCAN+rVV10 in our DFT code relaxed, mostly from a learned potential's proposal. Each element's binding energies are tied to one measured line, so the functionals' agreement on their size shows little, and it's their changes between members that test them. The runs have a frozen core, and on our test molecules r²SCAN's 2p shifts of Al, Si, P and S were on average 6 to 7% larger than all-electron PySCF's, by up to 0.6 eV, and some metals' were off by as large a share or more. A small shift whose initial- and final-state parts nearly cancel can be off by a larger one. A member with unlike atoms of an element gives the sort that its note names. Unless the quantity names an element, that atom can be of another element from one member to the next, as the one that binds comes first. Outside metals each face has its own zero, its vacuum level, so a change of binding energy between faces includes that of their potentials, and spectra wouldn't show it as it stands. Members can differ in their site and coverage, and their own records have the known errors."], "members": [{"member": "bare 4H-SiC(11-20)", "note": "2p3/2 of Si in SiH3, bonded to 3 H, and to C of the surface; counted from free SiH4's Si bonded to 4 H; its sort is unchecked against measurements", "r²SCAN": -0.6, "HSE06": -0.51, "PBEsol": -0.7}, {"member": "bare AlN(10-10)", "note": "2p3/2 of Si in SiH3, bonded to 3 H, and to N of the surface; counted from free SiH4's Si bonded to 4 H; its sort is unchecked against measurements", "r²SCAN": -0.8, "HSE06": -0.77, "PBEsol": -0.88}, {"member": "bare GaN(10-10)", "note": "2p3/2 of Si in SiH3, bonded to 3 H, and to N of the surface; counted from free SiH4's Si bonded to 4 H; its sort is unchecked against measurements", "r²SCAN": -0.93, "HSE06": -0.9, "PBEsol": -0.99}, {"member": "bare wurtzite ZnO(10-10)", "note": "2p3/2 of Si in SiH3, bonded to 3 H, and to O of the surface; counted from free SiH4's Si bonded to 4 H; its sort is unchecked against measurements", "r²SCAN": -0.4, "HSE06": -0.31, "PBEsol": -0.53}], "agreement": {"margin": 0.1, "all methods": {"on_each_member's_sign": {"agree": 4, "disagree": 0}, "on_each_pair's_order": {"agree": 6, "disagree": 0}}, "HSE06 against r²SCAN": {"on_each_member's_sign": {"agree": 4, "disagree": 0}, "on_each_pair's_order": {"agree": 6, "disagree": 0}, "mean_difference": 0.06, "mean_absolute_difference_as_percent_of_the_mean_size": 8.8, "mean_absolute_difference_in_changes_between_members_as_percent_of_their_mean_size": 13.4}, "PBEsol against r²SCAN": {"on_each_member's_sign": {"agree": 4, "disagree": 0}, "on_each_pair's_order": {"agree": 6, "disagree": 0}, "mean_difference": -0.0925, "mean_absolute_difference_as_percent_of_the_mean_size": 13.6, "mean_absolute_difference_in_changes_between_members_as_percent_of_their_mean_size": 12.8}}}, {"quantity": "shift from the substrate's own line, of a surface atom that the species has changed, in eV", "methods_and_checks": ["Plane-wave PAW DFT in VASP 6.6.1, as the difference of total energies with and without a core hole, corrected on a surface for the hole's periodic images. Each functional takes the same structure, which r²SCAN+rVV10 in our DFT code relaxed, mostly from a learned potential's proposal. Each element's binding energies are tied to one measured line, so the functionals' agreement on their size shows little, and it's their changes between members that test them. The runs have a frozen core, and on our test molecules r²SCAN's 2p shifts of Al, Si, P and S were on average 6 to 7% larger than all-electron PySCF's, by up to 0.6 eV, and some metals' were off by as large a share or more. A small shift whose initial- and final-state parts nearly cancel can be off by a larger one. A member with unlike atoms of an element gives the sort that its note names. Unless the quantity names an element, that atom can be of another element from one member to the next, as the one that binds comes first. Outside metals each face has its own zero, its vacuum level, so a change of binding energy between faces includes that of their potentials, and spectra wouldn't show it as it stands. Members can differ in their site and coverage, and their own records have the known errors."], "members": [{"member": "bare 4H-SiC(11-20)", "note": "1s of surface C bonded to 3 Si, and to Si of the species; its sort is unchecked against measurements", "r²SCAN": 0.85, "HSE06": 0.87, "PBEsol": 0.79}, {"member": "bare AlN(10-10)", "note": "1s of surface N bonded to 3 Al, and to Si of the species; its sort is unchecked against measurements", "r²SCAN": 1.03, "HSE06": 1.02, "PBEsol": 0.95}, {"member": "bare GaN(10-10)", "note": "1s of surface N bonded to 3 Ga, and to Si of the species; its sort is unchecked against measurements", "r²SCAN": 0.62, "HSE06": 0.63, "PBEsol": 0.55}, {"member": "bare wurtzite ZnO(10-10)", "note": "1s of surface O bonded to 2 Zn, and to Si of the species; its sort is unchecked against measurements", "r²SCAN": 1.17, "HSE06": 1.2, "PBEsol": 1.08}], "agreement": {"margin": 0.1, "all methods": {"on_each_member's_sign": {"agree": 4, "disagree": 0}, "on_each_pair's_order": {"agree": 6, "disagree": 0}}, "HSE06 against r²SCAN": {"on_each_member's_sign": {"agree": 4, "disagree": 0}, "on_each_pair's_order": {"agree": 6, "disagree": 0}, "mean_difference": 0.0125, "mean_absolute_difference_as_percent_of_the_mean_size": 1.9, "mean_absolute_difference_in_changes_between_members_as_percent_of_their_mean_size": 7.1}, "PBEsol against r²SCAN": {"on_each_member's_sign": {"agree": 4, "disagree": 0}, "on_each_pair's_order": {"agree": 6, "disagree": 0}, "mean_difference": -0.075, "mean_absolute_difference_as_percent_of_the_mean_size": 8.2, "mean_absolute_difference_in_changes_between_members_as_percent_of_their_mean_size": 5.5}}}]}